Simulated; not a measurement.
{"formula": "SrGaIrO6", "space_group": "P312", "property": "magnetic moments under pressure", "method": {"name": "r²SCAN, from cells of slightly less and more volume with the shape and atoms relaxed, at 0 K", "program": "dft", "known_error": "In our tests of r²SCAN on three strongly magnetic metals, the net moment's fall with pressure was within 12% of the measured one in two of them, but three times too small in YFe₂, and in 29 crystals whose d ln m/d ln V was 1 or more, another meta-GGA found no magnetic order in half, and typically differed by a factor of two in the rest."}, "notes": ["The values leave out spin–orbit coupling.", "The remaining notes are on the crystal's structure and ground state.", "Without a U, r²SCAN can turn an insulating oxide or halide with moments into a metal.", "The magnetic orders were compared without spin–orbit coupling, which is strong on Ir, and can change which is lowest.", "r²SCAN can give a metal moments that are too large, or that the real one lacks, and can choose the wrong order."], "caution": "Some of these results are doubtful; see the notes after them.", "values": {"log_moment_slope_with_log_volume": 0.05, "hydrostatic_bulk_modulus_GPa": 91.4}, "structure": {"cell": {"a": 5.145, "c": 5.359}, "sites": [["Sr", "1a", 0, 0, 0], ["Ga", "1d", "1/3", "2/3", 0.5], ["Ir", "1f", "2/3", "1/3", 0.5], ["O", "6l", 0.3834, 0.0111, 0.699]], "relaxed_in": "r²SCAN", "starting_structure": "a calculated one from the Alexandria database"}, "ground_state": {"method": "r²SCAN", "program": "dft", "energy_above_hull_meV_per_atom": 76, "magnetic_order": "antiferromagnetic", "kind_of_order_is_decided_in_this_method": false}, "notes_on_the_results": {"notes": ["With 2% less and more volume (steps of 0.02 in ln V), and the shape and atoms relaxed, in the same magnetic order, the pressure changes by +1.90 and −1.75 GPa, which is a bulk modulus of 91.4 GPa. Each 1% of volume changes a by 0.17% and c by 0.66%.", "The integral of the spin density's size, which is 0.20 μB per atom, changes by −0.08% when squeezed and by +0.13% when stretched, so d ln m/d ln V is 0.05.", "Its elastic constants didn't settle whether the structure is mechanically stable, and these results are for it with its symmetry kept.", "The remaining notes are on the crystal's structure and ground state.", "The magnetic order is undecided, since the states that were compared may fill their orbitals differently.", "In its magnetic order, a distortion strains the crystal by up to 0.7% and shifts atoms by up to 0.02 Å, which is averaged out in the structure that is given.", "Spin–orbit coupling takes the ground state's density of states at the Fermi level from 0.40 to 0.29 per eV per atom."]}, "run_times": {"this_property": ["r²SCAN relaxation in a fixed cell, 7 runs (18 atoms, 360 k-points, spin-polarised): from 42 s (2 steps) to 2.0 min (8 steps) on 16 vCPUs, summing to 9.9 min."]}}